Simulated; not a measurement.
{"material": "amorphous Ti₀.₈Nd₀.₂O₁.₉ on GaN", "family": "amorphous insulators on GaN and silicon carbide", "design": {"channel": "GaN", "host": "Ti", "guest": "Nd", "share": 0.2, "nitrogen": 0}, "what": "one periodic stack of amorphous Ti₀.₈Nd₀.₂O₁.₉ and GaN(0001), with two interfaces", "formula": "Ga120Nd8Ti32H18N120O85", "method": "Quenched from the melt with the learned potential PET-MAD, and partly relaxed in r²SCAN (our DFT code) with the channel's inner planes held. The barriers use this stack's line-up, HSE06 edges for the channel, and dielectric-dependent PBE0 edges for the vibrating glass. The channel is two mirrored halves, whose backs are capped with hydrogen and face each other across a gap.", "check_against_measurements": {"summary": "Barriers for holes were compared with 18 photoemission values from three groups, mostly of simple oxides on GaN. A change of insulator within one group's values was 0.63 eV off, against 1.03 eV for predicting no change, but among the metal oxides alone it was hardly better than predicting no change. Barriers for electrons failed the same check (1.6 eV off, no better than no change), and oxynitrides, the interface's own dipole and the other properties are unchecked.", "properties": {"barrier for holes": {"bar": "missed, with an error in a change of 0.63 eV, where 0.5 was allowed and predicting no change gives 1.03", "least_change_taken_as_resolved": "0.65 eV"}}, "failed": {"barrier for electrons": "an error in a change of 1.63 eV, against a bar of 0.50 and 1.60 for predicting no change"}}, "known_limit": "Against 12 measured cases on GaN and SiC, ten of this method's conduction edges were within about 0.8 eV, as often high as low. MgO's was about 3 eV too low, and that of an oxide of Al and Ti 1.5 eV too high. So a change in the barrier for electrons between insulators was no better than predicting none. Where our DFT code holds a lanthanide's 4f shell in the core, it uses pslibrary's PAW files with an added f projector. That projector was set by agreement with VASP, so a repeat in VASP isn't wholly independent.", "caveats": ["The learned potential treated Nd as La. DFT has Nd with its 4f shell in the core, so the edges leave out any 4f levels.", "By our own rule, a cell is partly crystallised if its cations' strongest Bragg peak is over half a perfect crystal's. Glassy ones have 0.15 to 0.4 of it, and some lie between.", "The hybrid's gaps of these glasses can miss those of real films by about 2 eV either way. Silica's is 9.9 eV against a measured 8.9 (Afanas'ev and Stesmans, 2000), and MgO's barriers on GaN are 2.3 eV for holes and 0.1 for electrons, against a measured 1.2 and 2.8 (Supardan and colleagues, 2019)."], "against_photoemission": "This very pair wasn't compared. In the check's TiO₂ on GaN, the insulator's conduction edge over the channel's valence edge is 0.53 eV above one group's measured value, and the barrier for holes is 0.34 eV above one group's measured value. This design may miss by another amount.", "quench_ps": 13.8, "partly_crystallised": false, "strongest_bragg_peak_of_the_cations": 0.213, "barriers_ev": {"electrons": 0.567, "holes": 1.049}, "r2scan_gap_at_one_k_point_ev": 2.38, "largest_force_left_ev_angstrom": 0.245, "structure_from_learned_potential": {"lattice_angstrom": [[9.567, 5.524, 0.0], [-9.567, 5.524, 0.0], [0.0, 0.0, 46.075]], "sites_fractional": [["Ga", 0.9927, 0.5005, 0.6105], ["Ga", 0.1632, 0.8309, 0.608], ["Ga", 0.0012, 0.9985, 0.6091], ["Ga", 0.1618, 0.3316, 0.6101], ["Ga", 0.3277, 0.6663, 0.6105], ["Ga", 0.3354, 0.1701, 0.609], ["Ga", 0.5001, 0.5002, 0.6105], ["Ga", 0.6607, 0.8296, 0.6099], ["Ga", 0.4967, 0.9987, 0.6098], ["Ga", 0.6657, 0.329, 0.6066], ["Ga", 0.8303, 0.6666, 0.6051], ["Ga", 0.8259, 0.1594, 0.6082], ["N", 0.1619, 0.662, 0.5951], ["N", 0.3315, 0.0015, 0.5957], ["N", 0.167, 0.1689, 0.5951], ["N", 0.3307, 0.4996, 0.597], ["N", 0.4946, 0.8321, 0.5956], ["N", 0.5003, 0.3358, 0.595], ["N", 0.6614, 0.6652, 0.5945], ["N", 0.8314, 0.9938, 0.5959], ["N", 0.661, 0.1609, 0.5937], ["N", 0.8297, 0.4972, 0.5939], ["N", 0.0005, 0.8342, 0.594], ["N", 0.9944, 0.3318, 0.5968], ["Ga", 0.1662, 0.6656, 0.5529], ["Ga", 0.3337, 0.0006, 0.5529], ["Ga", 0.1669, 0.1672, 0.5528], ["Ga", 0.3332, 0.5001, 0.5536], ["Ga", 0.4991, 0.8332, 0.5531], ["Ga", 0.4999, 0.3341, 0.5526], ["Ga", 0.665, 0.6663, 0.5524], ["Ga", 0.833, 0.9985, 0.553], ["Ga", 0.6655, 0.1653, 0.552], ["Ga", 0.8335, 0.4992, 0.552], ["Ga", 0.0009, 0.8343, 0.552], ["Ga", 0.9995, 0.3335, 0.5534], ["N", 0.0, 0.5, 0.5387], ["N", 0.1667, 0.8333, 0.5387], ["N", 0.0, 0.0, 0.5387], ["N", 0.1667, 0.3333, 0.5387], ["N", 0.3333, 0.6667, 0.5387], ["N", 0.3333, 0.1667, 0.5387], ["N", 0.5, 0.5, 0.5387], ["N", 0.6667, 0.8333, 0.5387], ["N", 0.5, 0.0, 0.5387], ["N", 0.6667, 0.3333, 0.5387], ["N", 0.8333, 0.6667, 0.5387], ["N", 0.8333, 0.1667, 0.5387], ["Ga", 0.0, 0.5, 0.4962], ["Ga", 0.1667, 0.8333, 0.4962], ["Ga", 0.0, 0.0, 0.4962], ["Ga", 0.1667, 0.3333, 0.4962], ["Ga", 0.3333, 0.6667, 0.4962], ["Ga", 0.3333, 0.1667, 0.4962], ["Ga", 0.5, 0.5, 0.4962], ["Ga", 0.6667, 0.8333, 0.4962], ["Ga", 0.5, 0.0, 0.4962], ["Ga", 0.6667, 0.3333, 0.4962], ["Ga", 0.8333, 0.6667, 0.4962], ["Ga", 0.8333, 0.1667, 0.4962], ["N", 0.1667, 0.6667, 0.4823], ["N", 0.3333, 1.0, 0.4823], ["N", 0.1667, 0.1667, 0.4823], ["N", 0.3333, 0.5, 0.4823], ["N", 0.5, 0.8333, 0.4823], ["N", 0.5, 0.3333, 0.4823], ["N", 0.6667, 0.6667, 0.4823], ["N", 0.8333, 1.0, 0.4823], ["N", 0.6667, 0.1667, 0.4823], ["N", 0.8333, 0.5, 0.4823], ["N", 0.0, 0.8333, 0.4823], ["N", 1.0, 0.3333, 0.4823], ["Ga", 0.1667, 0.6667, 0.4398], ["Ga", 0.3333, 1.0, 0.4398], ["Ga", 0.1667, 0.1667, 0.4398], ["Ga", 0.3333, 0.5, 0.4398], ["Ga", 0.5, 0.8333, 0.4398], ["Ga", 0.5, 0.3333, 0.4398], ["Ga", 0.6667, 0.6667, 0.4398], ["Ga", 0.8333, 1.0, 0.4398], ["Ga", 0.6667, 0.1667, 0.4398], ["Ga", 0.8333, 0.5, 0.4398], ["Ga", 0.0, 0.8333, 0.4398], ["Ga", 1.0, 0.3333, 0.4398], ["N", 0.0, 0.5, 0.426], ["N", 0.1667, 0.8333, 0.426], ["N", 0.0, 0.0, 0.426], ["N", 0.1667, 0.3333, 0.426], ["N", 0.3333, 0.6667, 0.426], ["N", 0.3333, 0.1667, 0.426], ["N", 0.5, 0.5, 0.426], ["N", 0.6667, 0.8333, 0.426], ["N", 0.5, 0.0, 0.426], ["N", 0.6667, 0.3333, 0.426], ["N", 0.8333, 0.6667, 0.426], ["N", 0.8333, 0.1667, 0.426], ["Ga", 0.0, 0.5, 0.3835], ["Ga", 0.1667, 0.8333, 0.3835], ["Ga", 0.0, 0.0, 0.3835], ["Ga", 0.1667, 0.3333, 0.3835], ["Ga", 0.3333, 0.6667, 0.3835], ["Ga", 0.3333, 0.1667, 0.3835], ["Ga", 0.5, 0.5, 0.3835], ["Ga", 0.6667, 0.8333, 0.3835], ["Ga", 0.5, 0.0, 0.3835], ["Ga", 0.6667, 0.3333, 0.3835], ["Ga", 0.8333, 0.6667, 0.3835], ["Ga", 0.8333, 0.1667, 0.3835], ["N", 0.1667, 0.6667, 0.3696], ["N", 0.3333, 1.0, 0.3696], ["N", 0.1667, 0.1667, 0.3696], ["N", 0.3333, 0.5, 0.3696], ["N", 0.5, 0.8333, 0.3696], ["N", 0.5, 0.3333, 0.3696], ["N", 0.6667, 0.6667, 0.3696], ["N", 0.8333, 1.0, 0.3696], ["N", 0.6667, 0.1667, 0.3696], ["N", 0.8333, 0.5, 0.3696], ["N", 0.0, 0.8333, 0.3696], ["N", 1.0, 0.3333, 0.3696], ["H", 0.3333, 1.0, 0.3474], ["H", 0.1667, 0.1667, 0.3474], ["H", 0.3333, 0.5, 0.3474], ["H", 0.5, 0.8333, 0.3474], ["H", 0.6667, 0.6667, 0.3474], ["H", 0.6667, 0.1667, 0.3474], ["H", 0.8333, 0.5, 0.3474], ["H", 0.0, 0.8333, 0.3474], ["H", 1.0, 0.3333, 0.3474], ["Ga", 0.9989, 0.4987, 0.0012], ["Ga", 0.1666, 0.8352, 0.0003], ["Ga", 0.0004, 0.9997, 0.0002], ["Ga", 0.1662, 0.3356, 0.9989], ["Ga", 0.3326, 0.6718, 0.0012], ["Ga", 0.3364, 0.1672, 0.0014], ["Ga", 0.5016, 0.4972, 0.9991], ["Ga", 0.6637, 0.8306, 0.999], ["Ga", 0.5013, 0.001, 0.0001], ["Ga", 0.6708, 0.3362, 0.0015], ["Ga", 0.8379, 0.6697, 0.9998], ["Ga", 0.8357, 0.1677, 0.9993], ["N", 0.1636, 0.6672, 0.0142], ["N", 0.3341, 0.9994, 0.0144], ["N", 0.1678, 0.169, 0.0128], ["N", 0.3357, 0.5027, 0.0125], ["N", 0.5009, 0.8352, 0.0146], ["N", 0.5027, 0.3348, 0.015], ["N", 0.6677, 0.6648, 0.0128], ["N", 0.8328, 0.9988, 0.0131], ["N", 0.6683, 0.1671, 0.0133], ["N", 0.8349, 0.5028, 0.0149], ["N", 0.0019, 0.8353, 0.0146], ["N", 0.0006, 0.333, 0.0146], ["Ga", 0.166, 0.6668, 0.0565], ["Ga", 0.3336, 0.9996, 0.0565], ["Ga", 0.1666, 0.1671, 0.0559], ["Ga", 0.3338, 0.5002, 0.0557], ["Ga", 0.5006, 0.8338, 0.0565], ["Ga", 0.5007, 0.3341, 0.0568], ["Ga", 0.6669, 0.6663, 0.0557], ["Ga", 0.8331, 0.9997, 0.0558], ["Ga", 0.667, 0.1665, 0.0561], ["Ga", 0.8337, 0.5008, 0.0567], ["Ga", 0.0003, 0.8334, 0.0565], ["Ga", 0.0001, 0.333, 0.0564], ["N", 0.0, 0.5, 0.0703], ["N", 0.1667, 0.8333, 0.0703], ["N", 0.0, 0.0, 0.0703], ["N", 0.1667, 0.3333, 0.0703], ["N", 0.3333, 0.6667, 0.0703], ["N", 0.3333, 0.1667, 0.0703], ["N", 0.5, 0.5, 0.0703], ["N", 0.6667, 0.8333, 0.0703], ["N", 0.5, 0.0, 0.0703], ["N", 0.6667, 0.3333, 0.0703], ["N", 0.8333, 0.6667, 0.0703], ["N", 0.8333, 0.1667, 0.0703], ["Ga", 0.0, 0.5, 0.1127], ["Ga", 0.1667, 0.8333, 0.1127], ["Ga", 0.0, 0.0, 0.1127], ["Ga", 0.1667, 0.3333, 0.1127], ["Ga", 0.3333, 0.6667, 0.1127], ["Ga", 0.3333, 0.1667, 0.1127], ["Ga", 0.5, 0.5, 0.1127], ["Ga", 0.6667, 0.8333, 0.1127], ["Ga", 0.5, 0.0, 0.1127], ["Ga", 0.6667, 0.3333, 0.1127], ["Ga", 0.8333, 0.6667, 0.1127], ["Ga", 0.8333, 0.1667, 0.1127], ["N", 0.1667, 0.6667, 0.1266], ["N", 0.3333, 1.0, 0.1266], ["N", 0.1667, 0.1667, 0.1266], ["N", 0.3333, 0.5, 0.1266], ["N", 0.5, 0.8333, 0.1266], ["N", 0.5, 0.3333, 0.1266], ["N", 0.6667, 0.6667, 0.1266], ["N", 0.8333, 1.0, 0.1266], ["N", 0.6667, 0.1667, 0.1266], ["N", 0.8333, 0.5, 0.1266], ["N", 0.0, 0.8333, 0.1266], ["N", 1.0, 0.3333, 0.1266], ["Ga", 0.1667, 0.6667, 0.1691], ["Ga", 0.3333, 1.0, 0.1691], ["Ga", 0.1667, 0.1667, 0.1691], ["Ga", 0.3333, 0.5, 0.1691], ["Ga", 0.5, 0.8333, 0.1691], ["Ga", 0.5, 0.3333, 0.1691], ["Ga", 0.6667, 0.6667, 0.1691], ["Ga", 0.8333, 1.0, 0.1691], ["Ga", 0.6667, 0.1667, 0.1691], ["Ga", 0.8333, 0.5, 0.1691], ["Ga", 0.0, 0.8333, 0.1691], ["Ga", 1.0, 0.3333, 0.1691], ["N", 0.0, 0.5, 0.183], ["N", 0.1667, 0.8333, 0.183], ["N", 0.0, 0.0, 0.183], ["N", 0.1667, 0.3333, 0.183], ["N", 0.3333, 0.6667, 0.183], ["N", 0.3333, 0.1667, 0.183], ["N", 0.5, 0.5, 0.183], ["N", 0.6667, 0.8333, 0.183], ["N", 0.5, 0.0, 0.183], ["N", 0.6667, 0.3333, 0.183], ["N", 0.8333, 0.6667, 0.183], ["N", 0.8333, 0.1667, 0.183], ["Ga", 0.0, 0.5, 0.2255], ["Ga", 0.1667, 0.8333, 0.2255], ["Ga", 0.0, 0.0, 0.2255], ["Ga", 0.1667, 0.3333, 0.2255], ["Ga", 0.3333, 0.6667, 0.2255], ["Ga", 0.3333, 0.1667, 0.2255], ["Ga", 0.5, 0.5, 0.2255], ["Ga", 0.6667, 0.8333, 0.2255], ["Ga", 0.5, 0.0, 0.2255], ["Ga", 0.6667, 0.3333, 0.2255], ["Ga", 0.8333, 0.6667, 0.2255], ["Ga", 0.8333, 0.1667, 0.2255], ["N", 0.1667, 0.6667, 0.2394], ["N", 0.3333, 1.0, 0.2394], ["N", 0.1667, 0.1667, 0.2394], ["N", 0.3333, 0.5, 0.2394], ["N", 0.5, 0.8333, 0.2394], ["N", 0.5, 0.3333, 0.2394], ["N", 0.6667, 0.6667, 0.2394], ["N", 0.8333, 1.0, 0.2394], ["N", 0.6667, 0.1667, 0.2394], ["N", 0.8333, 0.5, 0.2394], ["N", 0.0, 0.8333, 0.2394], ["N", 1.0, 0.3333, 0.2394], ["H", 0.3333, 1.0, 0.2615], ["H", 0.1667, 0.1667, 0.2615], ["H", 0.3333, 0.5, 0.2615], ["H", 0.5, 0.8333, 0.2615], ["H", 0.6667, 0.6667, 0.2615], ["H", 0.6667, 0.1667, 0.2615], ["H", 0.8333, 0.5, 0.2615], ["H", 0.0, 0.8333, 0.2615], ["H", 1.0, 0.3333, 0.2615], ["O", 0.9639, 0.201, 0.9089], ["Ti", 0.0402, 0.8739, 0.9358], ["Ti", 0.8914, 0.6056, 0.6722], ["O", 0.4707, 0.7422, 0.761], ["Nd", 0.7393, 0.9588, 0.9245], ["O", 0.6061, 0.9527, 0.8052], ["O", 0.3196, 0.6656, 0.6523], ["O", 0.9734, 0.5114, 0.6505], ["O", 0.4202, 0.7947, 0.7003], ["O", 0.1479, 0.313, 0.6512], ["O", 0.4548, 0.3537, 0.7059], ["O", 0.761, 0.7065, 0.8011], ["O", 0.3183, 0.6953, 0.9617], ["Ti", 0.3654, 0.8203, 0.8765], ["Nd", 0.7818, 0.4712, 0.766], ["O", 0.0217, 0.3898, 0.8615], ["Ti", 0.0693, 0.7838, 0.7201], ["O", 0.642, 0.8154, 0.9601], ["Ti", 0.1173, 0.1812, 0.7402], ["Ti", 0.0528, 0.5393, 0.8278], ["O", 0.876, 0.9954, 0.7936], ["Ti", 0.3387, 0.085, 0.8823], ["O", 0.3795, 0.1842, 0.9627], ["O", 0.8811, 0.6796, 0.9602], ["O", 0.7588, 0.8478, 0.7445], ["O", 0.9116, 0.7655, 0.698], ["O", 0.2421, 0.9111, 0.7014], ["Ti", 0.3446, 0.8572, 0.9408], ["O", 0.487, 0.4655, 0.9582], ["O", 0.5418, 0.224, 0.769], ["Nd", 0.4475, 0.327, 0.8089], ["Nd", 0.5571, 0.7248, 0.807], ["Ti", 0.5566, 0.3509, 0.6729], ["O", 0.1485, 0.5008, 0.9136], ["O", 0.6053, 0.7804, 0.6481], ["O", 0.8536, 0.1744, 0.9594], ["O", 0.6504, 0.2959, 0.6464], ["O", 0.9965, 0.22, 0.7196], ["O", 0.7214, 0.4907, 0.6898], ["Ti", 0.0393, 0.5407, 0.8906], ["Ti", 0.4339, 0.4782, 0.726], ["Ti", 0.6734, 0.1483, 0.6727], ["O", 0.5812, 0.6818, 0.7052], ["O", 0.9667, 0.4698, 0.9615], ["O", 0.0156, 0.3881, 0.8052], ["Ti", 0.9212, 0.2028, 0.8696], ["Ti", 0.213, 0.9605, 0.8121], ["Nd", 0.3788, 0.1215, 0.729], ["O", 0.8897, 0.8478, 0.9088], ["O", 0.4099, 0.2294, 0.8564], ["O", 0.8987, 0.389, 0.7406], ["O", 0.4741, 0.9839, 0.6514], ["O", 0.5382, 0.1914, 0.693], ["O", 0.0438, 0.0191, 0.6483], ["O", 0.2146, 0.5524, 0.7536], ["O", 0.4904, 0.9901, 0.9595], ["Ti", 0.1786, 0.1703, 0.6649], ["Ti", 0.5484, 0.0694, 0.7848], ["O", 0.829, 0.2872, 0.6902], ["O", 0.9107, 0.5367, 0.857], ["Ti", 0.0189, 0.9438, 0.8734], ["O", 0.1886, 0.1545, 0.7043], ["O", 0.193, 0.6728, 0.8637], ["O", 0.5125, 0.8301, 0.8534], ["O", 0.2679, 0.1203, 0.7957], ["Ti", 0.9116, 0.868, 0.7755], ["O", 0.1796, 0.8147, 0.6473], ["Ti", 0.749, 0.7076, 0.7239], ["Ti", 0.8209, 0.6215, 0.8289], ["Ti", 0.9983, 0.3296, 0.9384], ["Ti", 0.4779, 0.645, 0.6697], ["O", 0.7234, 0.1106, 0.8791], ["O", 0.1817, 0.9693, 0.8528], ["O", 0.4786, 0.22, 0.9081], ["O", 0.2961, 0.9044, 0.9053], ["O", 0.5844, 0.1563, 0.8221], ["O", 0.5017, 0.4983, 0.652], ["Ti", 0.6159, 0.0292, 0.8428], ["Ti", 0.2956, 0.7483, 0.7699], ["O", 0.8391, 0.6728, 0.6442], ["O", 0.7637, 0.1118, 0.6456], ["O", 0.0473, 0.6342, 0.7014], ["O", 0.18, 0.8545, 0.9592], ["O", 0.6611, 0.5492, 0.8579], ["O", 0.9571, 0.599, 0.8054], ["Ti", 0.1948, 0.4484, 0.7841], ["O", 0.6807, 0.363, 0.9611], ["O", 0.0022, 0.6647, 0.9139], ["O", 0.6735, 0.0409, 0.7093], ["O", 0.6097, 0.6995, 0.9015], ["O", 0.4655, 0.9555, 0.749], ["O", 0.6161, 0.5458, 0.7462], ["O", 0.7037, 0.5038, 0.9127], ["O", 0.3261, 0.5036, 0.6989], ["Ti", 0.3206, 0.8479, 0.6703], ["O", 0.1539, 0.3567, 0.9592], ["O", 0.0347, 0.8607, 0.8014], ["O", 0.8988, 0.7124, 0.7499], ["O", 0.3472, 0.9169, 0.7981], ["O", 0.3017, 0.3367, 0.7504], ["O", 0.1688, 0.7775, 0.7531], ["Nd", 0.385, 0.575, 0.9305], ["O", 0.7536, 0.1505, 0.7681], ["Ti", 0.8325, 0.2173, 0.7273], ["Ti", 0.739, 0.665, 0.8906], ["Nd", 0.0965, 0.4522, 0.6873], ["O", 0.9852, 0.0774, 0.862], ["O", 0.8816, 0.7742, 0.8578], ["Ti", 0.5491, 0.8649, 0.7274], ["O", 0.3594, 0.4843, 0.8034], ["O", 0.4485, 0.012, 0.8646], ["O", 0.6937, 0.4387, 0.8148], ["O", 0.2289, 0.6349, 0.8048], ["O", 0.4339, 0.793, 0.9114], ["O", 0.0694, 0.2452, 0.7758], ["O", 0.8246, 0.1534, 0.8314], ["Nd", 0.6722, 0.3412, 0.871], ["Ti", 0.5148, 0.3196, 0.943], ["O", 0.875, 0.3951, 0.9102], ["Ti", 0.8594, 0.5264, 0.9379], ["Ti", 0.8894, 0.1651, 0.7944], ["O", 0.1491, 0.0144, 0.9056], ["O", 0.0047, 0.974, 0.9602], ["O", 0.348, 0.2038, 0.6497], ["O", 0.0624, 0.0023, 0.7503]]}, "structure_after_r2scan": {"lattice_angstrom": [[9.567, 5.524, 0.0], [-9.567, 5.524, 0.0], [0.0, 0.0, 46.075]], "sites_fractional": [["Ga", 0.9942, 0.5005, 0.61], ["Ga", 0.166, 0.8317, 0.6085], ["Ga", 0.002, 0.9982, 0.6092], ["Ga", 0.1632, 0.3316, 0.6097], ["Ga", 0.3286, 0.6665, 0.6111], ["Ga", 0.3358, 0.1693, 0.609], ["Ga", 0.5002, 0.4987, 0.6092], ["Ga", 0.6614, 0.8289, 0.6098], ["Ga", 0.4979, 0.9985, 0.6101], ["Ga", 0.6664, 0.3275, 0.6063], ["Ga", 0.8321, 0.6665, 0.6056], ["Ga", 0.8268, 0.1586, 0.6084], ["N", 0.1638, 0.663, 0.5952], ["N", 0.3333, 0.0016, 0.5956], ["N", 0.1679, 0.1686, 0.595], ["N", 0.3311, 0.5001, 0.5966], ["N", 0.4951, 0.8316, 0.5957], ["N", 0.501, 0.3341, 0.5947], ["N", 0.6636, 0.665, 0.5944], ["N", 0.8322, 0.9933, 0.5958], ["N", 0.6623, 0.1595, 0.5936], ["N", 0.8303, 0.4969, 0.5939], ["N", 0.0026, 0.8342, 0.5943], ["N", 0.9953, 0.3311, 0.5966], ["Ga", 0.1666, 0.6659, 0.553], ["Ga", 0.3339, 0.0006, 0.553], ["Ga", 0.167, 0.1672, 0.5528], ["Ga", 0.3329, 0.5005, 0.5535], ["Ga", 0.499, 0.8332, 0.5533], ["Ga", 0.4999, 0.3337, 0.5525], ["Ga", 0.6657, 0.6666, 0.5524], ["Ga", 0.8331, 0.9985, 0.5531], ["Ga", 0.6656, 0.1649, 0.552], ["Ga", 0.8335, 0.4995, 0.552], ["Ga", 0.0013, 0.8344, 0.5523], ["Ga", 0.9994, 0.3333, 0.5534], ["N", 0.0, 0.5, 0.5387], ["N", 0.1667, 0.8333, 0.5387], ["N", 0.0, 0.0, 0.5387], ["N", 0.1667, 0.3333, 0.5387], ["N", 0.3333, 0.6667, 0.5387], ["N", 0.3333, 0.1667, 0.5387], ["N", 0.5, 0.5, 0.5387], ["N", 0.6667, 0.8333, 0.5387], ["N", 0.5, 0.0, 0.5387], ["N", 0.6667, 0.3333, 0.5387], ["N", 0.8333, 0.6667, 0.5387], ["N", 0.8333, 0.1667, 0.5387], ["Ga", 0.0, 0.5, 0.4962], ["Ga", 0.1667, 0.8333, 0.4962], ["Ga", 0.0, 0.0, 0.4962], ["Ga", 0.1667, 0.3333, 0.4962], ["Ga", 0.3333, 0.6667, 0.4962], ["Ga", 0.3333, 0.1667, 0.4962], ["Ga", 0.5, 0.5, 0.4962], ["Ga", 0.6667, 0.8333, 0.4962], ["Ga", 0.5, 0.0, 0.4962], ["Ga", 0.6667, 0.3333, 0.4962], ["Ga", 0.8333, 0.6667, 0.4962], ["Ga", 0.8333, 0.1667, 0.4962], ["N", 0.1667, 0.6667, 0.4823], ["N", 0.3333, 1.0, 0.4823], ["N", 0.1667, 0.1667, 0.4823], ["N", 0.3333, 0.5, 0.4823], ["N", 0.5, 0.8333, 0.4823], ["N", 0.5, 0.3333, 0.4823], ["N", 0.6667, 0.6667, 0.4823], ["N", 0.8333, 1.0, 0.4823], ["N", 0.6667, 0.1667, 0.4823], ["N", 0.8333, 0.5, 0.4823], ["N", 0.0, 0.8333, 0.4823], ["N", 1.0, 0.3333, 0.4823], ["Ga", 0.1667, 0.6667, 0.4398], ["Ga", 0.3333, 1.0, 0.4398], ["Ga", 0.1667, 0.1667, 0.4398], ["Ga", 0.3333, 0.5, 0.4398], ["Ga", 0.5, 0.8333, 0.4398], ["Ga", 0.5, 0.3333, 0.4398], ["Ga", 0.6667, 0.6667, 0.4398], ["Ga", 0.8333, 1.0, 0.4398], ["Ga", 0.6667, 0.1667, 0.4398], ["Ga", 0.8333, 0.5, 0.4398], ["Ga", 0.0, 0.8333, 0.4398], ["Ga", 1.0, 0.3333, 0.4398], ["N", 0.0, 0.5, 0.426], ["N", 0.1667, 0.8333, 0.426], ["N", 0.0, 0.0, 0.426], ["N", 0.1667, 0.3333, 0.426], ["N", 0.3333, 0.6667, 0.426], ["N", 0.3333, 0.1667, 0.426], ["N", 0.5, 0.5, 0.426], ["N", 0.6667, 0.8333, 0.426], ["N", 0.5, 0.0, 0.426], ["N", 0.6667, 0.3333, 0.426], ["N", 0.8333, 0.6667, 0.426], ["N", 0.8333, 0.1667, 0.426], ["Ga", 0.0, 0.5, 0.3835], ["Ga", 0.1667, 0.8333, 0.3835], ["Ga", 0.0, 0.0, 0.3835], ["Ga", 0.1667, 0.3333, 0.3835], ["Ga", 0.3333, 0.6667, 0.3835], ["Ga", 0.3333, 0.1667, 0.3835], ["Ga", 0.5, 0.5, 0.3835], ["Ga", 0.6667, 0.8333, 0.3835], ["Ga", 0.5, 0.0, 0.3835], ["Ga", 0.6667, 0.3333, 0.3835], ["Ga", 0.8333, 0.6667, 0.3835], ["Ga", 0.8333, 0.1667, 0.3835], ["N", 0.1667, 0.6667, 0.3696], ["N", 0.3333, 1.0, 0.3696], ["N", 0.1667, 0.1667, 0.3696], ["N", 0.3333, 0.5, 0.3696], ["N", 0.5, 0.8333, 0.3696], ["N", 0.5, 0.3333, 0.3696], ["N", 0.6667, 0.6667, 0.3696], ["N", 0.8333, 1.0, 0.3696], ["N", 0.6667, 0.1667, 0.3696], ["N", 0.8333, 0.5, 0.3696], ["N", 0.0, 0.8333, 0.3696], ["N", 1.0, 0.3333, 0.3696], ["H", 0.3333, 1.0, 0.3474], ["H", 0.1667, 0.1667, 0.3474], ["H", 0.3333, 0.5, 0.3474], ["H", 0.5, 0.8333, 0.3474], ["H", 0.6667, 0.6667, 0.3474], ["H", 0.6667, 0.1667, 0.3474], ["H", 0.8333, 0.5, 0.3474], ["H", 0.0, 0.8333, 0.3474], ["H", 1.0, 0.3333, 0.3474], ["Ga", 0.9992, 0.4996, 0.0014], ["Ga", 0.1675, 0.8367, 0.0002], ["Ga", 0.0003, 0.001, 0.0005], ["Ga", 0.1677, 0.338, 0.9989], ["Ga", 0.3332, 0.6738, 0.0015], ["Ga", 0.3373, 0.1688, 0.0008], ["Ga", 0.5023, 0.4991, 0.999], ["Ga", 0.6636, 0.8319, 0.9988], ["Ga", 0.5019, 0.0019, 0.9998], ["Ga", 0.6709, 0.3374, 0.0014], ["Ga", 0.8388, 0.6712, 0.9996], ["Ga", 0.8366, 0.1687, 0.9994], ["N", 0.1639, 0.6687, 0.0143], ["N", 0.3351, 0.0012, 0.0141], ["N", 0.1689, 0.1705, 0.0126], ["N", 0.3369, 0.5048, 0.0127], ["N", 0.5013, 0.837, 0.0147], ["N", 0.5031, 0.3362, 0.0148], ["N", 0.6688, 0.6662, 0.0127], ["N", 0.833, 0.9998, 0.0133], ["N", 0.6691, 0.1685, 0.0131], ["N", 0.8352, 0.504, 0.0147], ["N", 0.0029, 0.8368, 0.0145], ["N", 0.0016, 0.3341, 0.0146], ["Ga", 0.166, 0.6671, 0.0565], ["Ga", 0.3337, 0.9999, 0.0563], ["Ga", 0.1669, 0.1674, 0.0558], ["Ga", 0.334, 0.5005, 0.0558], ["Ga", 0.5007, 0.8342, 0.0565], ["Ga", 0.5006, 0.3342, 0.0566], ["Ga", 0.667, 0.6665, 0.0556], ["Ga", 0.8329, 0.9998, 0.0558], ["Ga", 0.667, 0.1666, 0.056], ["Ga", 0.8336, 0.501, 0.0566], ["Ga", 0.0003, 0.8335, 0.0565], ["Ga", 0.0002, 0.3331, 0.0564], ["N", 0.0, 0.5, 0.0703], ["N", 0.1667, 0.8333, 0.0703], ["N", 0.0, 0.0, 0.0703], ["N", 0.1667, 0.3333, 0.0703], ["N", 0.3333, 0.6667, 0.0703], ["N", 0.3333, 0.1667, 0.0703], ["N", 0.5, 0.5, 0.0703], ["N", 0.6667, 0.8333, 0.0703], ["N", 0.5, 0.0, 0.0703], ["N", 0.6667, 0.3333, 0.0703], ["N", 0.8333, 0.6667, 0.0703], ["N", 0.8333, 0.1667, 0.0703], ["Ga", 0.0, 0.5, 0.1127], ["Ga", 0.1667, 0.8333, 0.1127], ["Ga", 0.0, 0.0, 0.1127], ["Ga", 0.1667, 0.3333, 0.1127], ["Ga", 0.3333, 0.6667, 0.1127], ["Ga", 0.3333, 0.1667, 0.1127], ["Ga", 0.5, 0.5, 0.1127], ["Ga", 0.6667, 0.8333, 0.1127], ["Ga", 0.5, 0.0, 0.1127], ["Ga", 0.6667, 0.3333, 0.1127], ["Ga", 0.8333, 0.6667, 0.1127], ["Ga", 0.8333, 0.1667, 0.1127], ["N", 0.1667, 0.6667, 0.1266], ["N", 0.3333, 1.0, 0.1266], ["N", 0.1667, 0.1667, 0.1266], ["N", 0.3333, 0.5, 0.1266], ["N", 0.5, 0.8333, 0.1266], ["N", 0.5, 0.3333, 0.1266], ["N", 0.6667, 0.6667, 0.1266], ["N", 0.8333, 1.0, 0.1266], ["N", 0.6667, 0.1667, 0.1266], ["N", 0.8333, 0.5, 0.1266], ["N", 0.0, 0.8333, 0.1266], ["N", 1.0, 0.3333, 0.1266], ["Ga", 0.1667, 0.6667, 0.1691], ["Ga", 0.3333, 1.0, 0.1691], ["Ga", 0.1667, 0.1667, 0.1691], ["Ga", 0.3333, 0.5, 0.1691], ["Ga", 0.5, 0.8333, 0.1691], ["Ga", 0.5, 0.3333, 0.1691], ["Ga", 0.6667, 0.6667, 0.1691], ["Ga", 0.8333, 1.0, 0.1691], ["Ga", 0.6667, 0.1667, 0.1691], ["Ga", 0.8333, 0.5, 0.1691], ["Ga", 0.0, 0.8333, 0.1691], ["Ga", 1.0, 0.3333, 0.1691], ["N", 0.0, 0.5, 0.183], ["N", 0.1667, 0.8333, 0.183], ["N", 0.0, 0.0, 0.183], ["N", 0.1667, 0.3333, 0.183], ["N", 0.3333, 0.6667, 0.183], ["N", 0.3333, 0.1667, 0.183], ["N", 0.5, 0.5, 0.183], ["N", 0.6667, 0.8333, 0.183], ["N", 0.5, 0.0, 0.183], ["N", 0.6667, 0.3333, 0.183], ["N", 0.8333, 0.6667, 0.183], ["N", 0.8333, 0.1667, 0.183], ["Ga", 0.0, 0.5, 0.2255], ["Ga", 0.1667, 0.8333, 0.2255], ["Ga", 0.0, 0.0, 0.2255], ["Ga", 0.1667, 0.3333, 0.2255], ["Ga", 0.3333, 0.6667, 0.2255], ["Ga", 0.3333, 0.1667, 0.2255], ["Ga", 0.5, 0.5, 0.2255], ["Ga", 0.6667, 0.8333, 0.2255], ["Ga", 0.5, 0.0, 0.2255], ["Ga", 0.6667, 0.3333, 0.2255], ["Ga", 0.8333, 0.6667, 0.2255], ["Ga", 0.8333, 0.1667, 0.2255], ["N", 0.1667, 0.6667, 0.2394], ["N", 0.3333, 1.0, 0.2394], ["N", 0.1667, 0.1667, 0.2394], ["N", 0.3333, 0.5, 0.2394], ["N", 0.5, 0.8333, 0.2394], ["N", 0.5, 0.3333, 0.2394], ["N", 0.6667, 0.6667, 0.2394], ["N", 0.8333, 1.0, 0.2394], ["N", 0.6667, 0.1667, 0.2394], ["N", 0.8333, 0.5, 0.2394], ["N", 0.0, 0.8333, 0.2394], ["N", 1.0, 0.3333, 0.2394], ["H", 0.3333, 1.0, 0.2615], ["H", 0.1667, 0.1667, 0.2615], ["H", 0.3333, 0.5, 0.2615], ["H", 0.5, 0.8333, 0.2615], ["H", 0.6667, 0.6667, 0.2615], ["H", 0.6667, 0.1667, 0.2615], ["H", 0.8333, 0.5, 0.2615], ["H", 0.0, 0.8333, 0.2615], ["H", 1.0, 0.3333, 0.2615], ["O", 0.969, 0.2026, 0.9099], ["Ti", 0.0316, 0.8679, 0.9375], ["Ti", 0.8958, 0.603, 0.6726], ["O", 0.46, 0.7639, 0.7643], ["Nd", 0.759, 0.9718, 0.9267], ["O", 0.6139, 0.9677, 0.8048], ["O", 0.3213, 0.6633, 0.653], ["O", 0.9799, 0.5128, 0.6497], ["O", 0.4453, 0.8114, 0.7016], ["O", 0.1523, 0.3156, 0.6508], ["O", 0.4541, 0.3492, 0.7048], ["O", 0.7634, 0.7161, 0.8031], ["O", 0.3193, 0.6988, 0.9621], ["Ti", 0.3654, 0.8216, 0.8764], ["Nd", 0.7699, 0.4883, 0.7692], ["O", 0.0184, 0.39, 0.8619], ["Ti", 0.0819, 0.7849, 0.7193], ["O", 0.6395, 0.8176, 0.9602], ["Ti", 0.1255, 0.1938, 0.7414], ["Ti", 0.0321, 0.5282, 0.8291], ["O", 0.8678, 0.9914, 0.7913], ["Ti", 0.3393, 0.0857, 0.882], ["O", 0.3801, 0.1886, 0.9621], ["O", 0.8826, 0.6824, 0.96], ["O", 0.7178, 0.8541, 0.7368], ["O", 0.9136, 0.7548, 0.6997], ["O", 0.2511, 0.9186, 0.7028], ["Ti", 0.345, 0.8596, 0.9407], ["O", 0.4878, 0.4704, 0.9581], ["O", 0.5563, 0.2522, 0.7701], ["Nd", 0.4397, 0.3266, 0.8071], ["Nd", 0.5598, 0.7365, 0.807], ["Ti", 0.5567, 0.3408, 0.6725], ["O", 0.1496, 0.5004, 0.9139], ["O", 0.6076, 0.7775, 0.6477], ["O", 0.8561, 0.1742, 0.9595], ["O", 0.6491, 0.2869, 0.6455], ["O", 0.0164, 0.2609, 0.7238], ["O", 0.7235, 0.4796, 0.687], ["Ti", 0.04, 0.5422, 0.8912], ["Ti", 0.4388, 0.4757, 0.7253], ["Ti", 0.6862, 0.1562, 0.6732], ["O", 0.5907, 0.6412, 0.6998], ["O", 0.9687, 0.4711, 0.962], ["O", 0.9981, 0.3818, 0.8052], ["Ti", 0.9217, 0.2004, 0.8708], ["Ti", 0.2304, 0.9625, 0.8142], ["Nd", 0.384, 0.1341, 0.731], ["O", 0.8848, 0.852, 0.9099], ["O", 0.4089, 0.23, 0.8542], ["O", 0.8733, 0.408, 0.7394], ["O", 0.4789, 0.9815, 0.6514], ["O", 0.5423, 0.1901, 0.6933], ["O", 0.0433, 0.0207, 0.6483], ["O", 0.2137, 0.5415, 0.7572], ["O", 0.4899, 0.9927, 0.9593], ["Ti", 0.1792, 0.1702, 0.6651], ["Ti", 0.5766, 0.0978, 0.7843], ["O", 0.8476, 0.3002, 0.6885], ["O", 0.8994, 0.5301, 0.8579], ["Ti", 0.0208, 0.9457, 0.8751], ["O", 0.1821, 0.1576, 0.7047], ["O", 0.1877, 0.6774, 0.8653], ["O", 0.5098, 0.8302, 0.8516], ["O", 0.2872, 0.1093, 0.7927], ["Ti", 0.9324, 0.8763, 0.7787], ["O", 0.1926, 0.8233, 0.6477], ["Ti", 0.7452, 0.7177, 0.7243], ["Ti", 0.8137, 0.6265, 0.8312], ["Ti", 0.0038, 0.3347, 0.9387], ["Ti", 0.4829, 0.6361, 0.6685], ["O", 0.7259, 0.0943, 0.8807], ["O", 0.1842, 0.9744, 0.8544], ["O", 0.4759, 0.2307, 0.9069], ["O", 0.3055, 0.9152, 0.9051], ["O", 0.6002, 0.1709, 0.8235], ["O", 0.4965, 0.4913, 0.6498], ["Ti", 0.6199, 0.0324, 0.8434], ["Ti", 0.2816, 0.736, 0.774], ["O", 0.8486, 0.6749, 0.6445], ["O", 0.7706, 0.112, 0.646], ["O", 0.0684, 0.6419, 0.699], ["O", 0.1795, 0.8566, 0.9591], ["O", 0.657, 0.5576, 0.8598], ["O", 0.9422, 0.596, 0.8064], ["Ti", 0.1919, 0.4484, 0.789], ["O", 0.6804, 0.3648, 0.9611], ["O", 0.9985, 0.6634, 0.9141], ["O", 0.6881, 0.0674, 0.7103], ["O", 0.6023, 0.6945, 0.9036], ["O", 0.4879, 0.0001, 0.7496], ["O", 0.6128, 0.559, 0.7484], ["O", 0.7015, 0.5021, 0.9134], ["O", 0.3302, 0.5099, 0.7005], ["Ti", 0.3292, 0.8489, 0.6712], ["O", 0.1601, 0.3636, 0.9594], ["O", 0.0486, 0.866, 0.804], ["O", 0.8895, 0.7286, 0.7521], ["O", 0.3418, 0.8972, 0.8002], ["O", 0.3149, 0.3219, 0.7509], ["O", 0.1626, 0.769, 0.7535], ["Nd", 0.3861, 0.5808, 0.932], ["O", 0.7671, 0.1686, 0.769], ["Ti", 0.8426, 0.2455, 0.7275], ["Ti", 0.7356, 0.6664, 0.8932], ["Nd", 0.1056, 0.4551, 0.6846], ["O", 0.9957, 0.0836, 0.8627], ["O", 0.8839, 0.7755, 0.8598], ["Ti", 0.5611, 0.8956, 0.7304], ["O", 0.3687, 0.4946, 0.804], ["O", 0.4507, 0.0158, 0.8638], ["O", 0.6766, 0.4434, 0.8171], ["O", 0.2127, 0.6215, 0.8083], ["O", 0.4261, 0.7878, 0.9109], ["O", 0.0843, 0.2471, 0.7806], ["O", 0.8293, 0.1473, 0.8329], ["Nd", 0.6552, 0.3469, 0.8687], ["Ti", 0.5155, 0.3252, 0.9426], ["O", 0.8771, 0.3948, 0.9114], ["Ti", 0.8567, 0.5208, 0.9379], ["Ti", 0.8953, 0.1667, 0.7957], ["O", 0.1456, 0.0075, 0.9071], ["O", 0.9962, 0.9743, 0.9604], ["O", 0.3468, 0.2003, 0.6495], ["O", 0.0633, 0.0127, 0.752]]}, "definitions": "The barrier for holes is the channel's valence edge less the insulator's, and that for electrons is the insulator's conduction edge less the channel's. By our own rule, the glass's valence edge passes over one filled level for every 20 anions, which in oxides usually puts it 0.2 to 0.7 eV under the highest, and with nitrogen can put it further. Its conduction edge passes over up to as many empty levels that are spread over fewer than ten atoms.", "run_times": ["r²SCAN and HSE06 on the channel's crystal in our DFT code (4 atoms): 11 s on 16 vCPUs (Intel Xeon).", "melt, quench and vibrations of the glass with PET-MAD, 6 runs (116 atoms): 944 to 1,471 s each on 4 vCPUs (Intel Xeon).", "r²SCAN relaxation of the glass in our DFT code, 6 runs (116 atoms): 334 to 1,720 s each on 16 vCPUs (AMD EPYC, Intel Xeon).", "levels of the glass in our DFT code, once with HSE06 and twice with dielectric-dependent PBE0, 6 runs (116 atoms): 330 to 519 s each on 16 vCPUs (AMD EPYC).", "melt and quench of the insulator on the channel with PET-MAD, 10 runs (293 atoms): 988 to 1,853 s each on 16 vCPUs (AMD EPYC, Intel Xeon).", "r²SCAN relaxation of the stack in our DFT code, 10 runs (383 atoms): 652 to 1,441 s each on 16 vCPUs (AMD EPYC, Intel Xeon)."]}